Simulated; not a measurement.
{"formula": "Ca2C2I", "space_group": "P-1", "property": "band gap", "method": {"name": "HSE06, without phonons or spin–orbit coupling, but for the values that name the coupling", "program": "dft", "known_error": "In our tests HSE06 closed several narrow gaps, of up to 0.3 eV, and an optical one of 0.75 eV. A zero can also be false where the real crystal has a lower symmetry."}, "notes": ["The calculation keeps the crystal's symmetry, so it could miss a gap that needs orbitals or charges to order, or atoms to pair."], "values": {"band_gap_eV": 0.0, "band_gap_with_spin_orbit_eV": 0.0}, "structure": {"cell": {"a": 4.227, "b": 7.338, "c": 7.648, "alpha": 78.25, "beta": 77.11, "gamma": 87.54}, "sites": [["Ca", "2i", 0.0073, 0.3452, 0.3361], ["Ca", "2i", 0.3361, 0.1163, 0.6988], ["C", "2i", 0.1322, 0.9791, 0.4465], ["C", "2i", 0.4069, 0.4343, 0.4978], ["I", "2i", 0.2634, 0.7385, 0.0109]], "relaxed_in": "r²SCAN", "starting_structure": "a calculated one from the Open Quantum Materials Database"}, "ground_state": {"method": "r²SCAN", "program": "dft", "energy_above_hull_meV_per_atom": 37, "band_gap_eV": 0.0, "band_gap_with_spin_orbit_eV": 0.0, "magnetic_order": "none"}, "notes_on_the_results": {"notes": ["When HSE06 is made self-consistent with spin–orbit coupling, there is still no gap."]}, "run_times": {"this_property": ["HSE06 single point with band energies (10 atoms, 84 k-points, bands at 6 k-points): 34 s on 16 vCPUs (Intel Xeon).", "r²SCAN+SOC single point with band energies (10 atoms, 128 k-points, with a search for the band edges over many further k-points): 54 s on 16 vCPUs (Intel Xeon).", "HSE06+SOC single point with band energies (10 atoms, 84 k-points, bands at 3 k-points): 2.9 min on 32 vCPUs (Intel Xeon).", "Together these used 1.9 vCPU-hours."]}}